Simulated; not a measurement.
{"formula": "Ca5Bi3F", "space_group": "I4/mcm", "property": "point defect", "of": {"defect": "Li on Ca's site", "site": ["Ca", "16l", 0.1466, 0.6466, 0.1421]}, "method": {"name": "r²SCAN+rVV10 supercell at one k-point, searched from several starting structures in PBEsol, corrected for its size, and set against HSE06's band edges", "program": "VASP 6.6.1, with our DFT code for the band edges and the permittivity, and pydefect 0.10.1 for the correction", "known_error": "Twenty-four acceptors' levels were 0.26 eV from measured ones on average, and mostly too deep; formation energies were 0.5 eV off for Schottky and Frenkel pairs, nearly all in halides, and a like calculation of neutral oxygen vacancies was 0.8 eV off."}, "notes": ["F₂ is taken as no richer than at 1000 K and 1 bar, and all else is at 0 K.", "Only the nearest neighbours are listed, so longer bonds may be left out.", "The remaining notes are on the crystal's structure and ground state.", "Without spin–orbit coupling, the gap in r²SCAN+rVV10 of a compound of Pb, Bi or Po can be far wider than the real one, as it is in PbTe and Bi₂Te₃.", "With spin–orbit coupling a gap in r²SCAN+rVV10 is usually too narrow, so it needn't be nearer the real one than the gap without."], "caution": "Some of these results are doubtful; see the notes after them.", "values": {"host_band_gap_eV": 0.42, "stable_charges": [0, -1], "transition_levels": [{"charges": "0/-1", "above_valence_band_eV": 0.01, "below_conduction_band_eV": 0.42, "kind": "shallow acceptor"}], "formation_energy_with_fermi_level_at_valence_band_top_eV": {"0": 0.54, "-1": 0.55}, "formation_energy_with_fermi_level_in_mid_gap_eV": 0.33, "growth_for_these_energies": {"favours_the_defect": "most", "chemical_potentials_from_elements_at_0_K_eV": {"Li": -1.0, "Ca": -1.57}, "in_equilibrium_with": ["solid Ca₅Bi₄ from our own calculations", "solid Ca₂BiF₂ from Alexandria", "solid LiCaBi from the Materials Project"]}}, "structure": {"cell": {"a": 8.601, "c": 13.937}, "sites": [["Ca", "4c", 0, 0, 0], ["Ca", "16l", 0.1466, 0.6466, 0.1421], ["Bi", "4a", 0, 0, 0.25], ["Bi", "8h", 0.3429, 0.8429, 0], ["F", "4b", 0, 0.5, 0.25]], "relaxed_in": "r²SCAN+rVV10", "starting_structure": "a guess, made by putting other elements into another crystal's structure, and relaxing or resizing it with learned potentials"}, "ground_state": {"method": "r²SCAN+rVV10", "program": "our DFT code", "energy_above_hull_meV_per_atom": 0, "magnetic_order": "none"}, "notes_on_the_results": {"notes": ["Charges from +1 to −1 were calculated, in a supercell of 72 atoms whose images lie 12.2 Å apart. There, at one mean-value k-point, away from Γ, VASP relaxed nine defect structures with PBEsol, and then, with r²SCAN+rVV10, the best at each charge that the defect held. A relaxation stops, often at its first step in the second functional, once it is predicted to gain under 4 meV more in the first or 8 meV in the second, and that gain is counted. One that runs out of steps may have up to 50 meV left. The size correction (after Kumagai and Oba) uses a static permittivity of 18 to 25 by axis, from our DFT code's perturbation theory with r²SCAN. That functional gives this crystal a direct gap of only 0.48 eV, so the permittivity is a rough one, from a coarse k-mesh that avoids the points of high symmetry. Of two sites it is on the one that is lowest at a charge of −1, by 0.24 eV in PBEsol. Its other charges were started only there, and on another site its levels may differ.", "Aligned by the mean electrostatic potential, HSE06's valence-band top lies 0.10 eV below r²SCAN+rVV10's, and its conduction-band bottom 0.09 eV below r²SCAN+rVV10's, whose gap is 0.41 eV with the supercell's settings. Spin–orbit coupling is left out, and may narrow that gap by up to about 1 eV. Unless it is said below, a deep level stays put while those edges move, so its depth changes by that edge's shift.", "The level (0/−1) is shallow: no deeper state of its hole was found by a search that began in PBEsol, and a hydrogen-like model with a calculated band mass of 0.29 free-electron masses binds it by under 0.01 eV.", "At a charge of −1, it has 1 F at 2.29 Å and 3 Bi at 2.95 to 3.01 Å, where Ca had 1 F at 2.33 Å and 3 Bi at 3.10 to 3.28 Å, and lies 0.4 Å off the site."]}, "run_times": {"this_property": ["Our DFT code, r²SCAN single point, 2 runs (18 atoms): 12 s (16 k-points) and 19 s (75 k-points) on 4 vCPUs (AMD EPYC).", "Our DFT code, r²SCAN single point with band energies (18 atoms, 75 k-points, bands at 49 k-points): 19 s on 16 vCPUs (AMD EPYC).", "Our DFT code, r²SCAN single point with band energies (18 atoms, 75 k-points, bands at 3 k-points): 18 s on 4 vCPUs (AMD EPYC).", "Our DFT code, HSE06 single point with band energies (18 atoms, 32 k-points, bands at 1 k-point): 2.6 min on 16 vCPUs (AMD EPYC).", "Our DFT code, r²SCAN single point with band energies (18 atoms, 75 k-points, bands at 4 k-points): 16 s on 4 vCPUs (AMD EPYC).", "Our DFT code, r²SCAN DFPT permittivity and Born charges with their ground state (18 atoms, 16 k-points): 2.9 min on 16 vCPUs (AMD EPYC).", "Our DFT code, r²SCAN DFPT Γ-point phonons with their ground state (18 atoms, 16 k-points): 18 min on 16 vCPUs (AMD EPYC).", "pydefect, finite-size charge corrections, 10 runs: 2 to 3 s each on 4 vCPUs (AMD EPYC), summing to 21 s.", "Its runs, timed or not, include those on the perfect crystal, and any on an element, but not those behind its hull of competing phases."]}}